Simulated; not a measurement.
{"material": "amorphous B₀.₈Sc₀.₂O₁.₅ on Ge", "family": "amorphous insulators on silicon, germanium and other cubic channels", "design": {"channel": "Ge", "host": "B", "guest": "Sc", "share": 0.2, "nitrogen": 0}, "what": "one cell of amorphous B₀.₈Sc₀.₂O₁.₅", "formula": "Sc10B40O75", "method": "Quenched from the melt with the learned potential PET-MAD, which also gave the vibrations, and relaxed with its cell in r²SCAN (our DFT code). The gap with vibrations is from one snapshot, so its difference from the gap at rest is noisy. A gap is at Γ. It passes over one filled level for every 20 anions, and up to as many empty ones that are spread over fewer than ten atoms. The optical permittivity is from r²SCAN in VASP.", "check_against_measurements": {"summary": "This method failed its check, against internal photoemission from one group on 12 channels and photoemission from seven groups on silicon. Between channels, a change in the insulator's conduction edge over the channel's valence edge was 0.68 eV off (root mean square), where 0.5 was allowed and predicting no change gives 0.70. A change of insulator was 0.69 eV off for electrons, against 0.64, and 0.87 for holes, against 0.92. Without silica, both were about twice as far off as predicting no change. Against internal photoemission, the conduction edges of insulators other than silica lay 0.5 eV too low on silicon, on average, and 0.5 eV too high on germanium. Barriers for holes were 0.7 eV too high on average, and Al₂O₃'s and HfO₂'s on silicon 0.9 to 2.3 eV too high. Nine of the alloy channels weren't compared, SiGe among them. The channel's gap, which the barrier for electrons subtracts, is unchecked, as are the density, the permittivity and the bonds.", "properties": {}}, "caveats": ["By our own rule, a cell is partly crystallised if its cations' strongest Bragg peak is over half a perfect crystal's. Glassy ones have 0.15 to 0.4 of it, and some lie between.", "The hybrid's gaps of these glasses can miss those of real films by about 2 eV either way. Silica's is 9.9 eV against a measured 8.9 (Afanas'ev and Stesmans, 2000)."], "quench_ps": 14.7, "partly_crystallised": false, "density_g_cm3": 1.995, "optical_permittivity_zz": 2.345, "gap_ev": {"r2scan": 5.249, "hse06": 6.706, "dielectric_dependent_pbe0": 9.197, "dielectric_dependent_pbe0_with_vibrations": 8.874}, "cations": {"B": {"anions_around": 3.075, "median_bond_angstrom": 1.373}, "Sc": {"anions_around": 5.8, "median_bond_angstrom": 2.148}}, "largest_force_left_ev_angstrom": 0.07, "structure_from_learned_potential": {"lattice_angstrom": [[12.019, 0.0, 0.0], [0.0, 12.019, 0.0], [0.0, 0.0, 12.019]], "sites_fractional": [["B", 0.8528, 0.309, 0.0589], ["O", 0.3011, 0.2433, 0.414], ["O", 0.675, 0.8894, 0.4303], ["O", 0.4765, 0.2749, 0.3306], ["B", 0.093, 0.534, 0.031], ["O", 0.9257, 0.7799, 0.7119], ["O", 0.0977, 0.1202, 0.6753], ["B", 0.9577, 0.8673, 0.0085], ["O", 0.8011, 0.0152, 0.5077], ["Sc", 0.1647, 0.9868, 0.9949], ["B", 0.3619, 0.6213, 0.6941], ["O", 0.2481, 0.8748, 0.4296], ["O", 0.6381, 0.3367, 0.2347], ["B", 0.0401, 0.5281, 0.6239], ["O", 0.135, 0.5553, 0.6852], ["B", 0.5339, 0.0496, 0.7731], ["O", 0.0862, 0.3955, 0.3525], ["O", 0.3394, 0.1615, 0.2405], ["O", 0.0647, 0.8489, 0.0628], ["O", 0.4107, 0.8364, 0.1659], ["O", 0.4529, 0.4114, 0.0146], ["B", 0.8768, 0.8872, 0.2043], ["O", 0.5779, 0.7092, 0.5886], ["Sc", 0.3631, 0.7946, 0.3087], ["O", 0.1483, 0.7716, 0.8057], ["B", 0.484, 0.3062, 0.0433], ["O", 0.9442, 0.9643, 0.6385], ["O", 0.1141, 0.5075, 0.1297], ["B", 0.1215, 0.4577, 0.4445], ["O", 0.1631, 0.9718, 0.813], ["B", 0.9916, 0.2731, 0.9207], ["B", 0.5757, 0.252, 0.2796], ["O", 0.4317, 0.048, 0.7312], ["B", 0.4098, 0.1488, 0.1492], ["B", 0.6892, 0.9125, 0.32], ["O", 0.8465, 0.6321, 0.8385], ["B", 0.2468, 0.1889, 0.4995], ["B", 0.0581, 0.155, 0.577], ["O", 0.745, 0.0615, 0.8605], ["O", 0.5964, 0.2841, 0.05], ["B", 0.5698, 0.0521, 0.2234], ["B", 0.3789, 0.8471, 0.0582], ["B", 0.5584, 0.6851, 0.6978], ["O", 0.2642, 0.8826, 0.6803], ["O", 0.55, 0.0344, 0.8862], ["B", 0.3965, 0.4837, 0.0843], ["O", 0.8016, 0.828, 0.5733], ["B", 0.0808, 0.8825, 0.1753], ["O", 0.3026, 0.6958, 0.6337], ["B", 0.6395, 0.6894, 0.8903], ["O", 0.406, 0.2265, 0.0667], ["O", 0.4308, 0.8392, 0.5852], ["O", 0.556, 0.6369, 0.9414], ["O", 0.7238, 0.7405, 0.9472], ["Sc", 0.8468, 0.0717, 0.0129], ["O", 0.2943, 0.215, 0.6122], ["B", 0.2514, 0.2767, 0.6977], ["O", 0.4827, 0.0628, 0.1513], ["B", 0.6688, 0.3334, 0.1244], ["O", 0.7929, 0.8901, 0.2774], ["O", 0.6843, 0.0409, 0.0392], ["O", 0.8711, 0.9073, 0.0921], ["B", 0.1709, 0.7098, 0.2592], ["O", 0.4234, 0.7748, 0.9786], ["B", 0.18, 0.2251, 0.8881], ["O", 0.7665, 0.3786, 0.0875], ["B", 0.3338, 0.8057, 0.6293], ["B", 0.8762, 0.0542, 0.588], ["O", 0.8499, 0.3666, 0.4396], ["O", 0.6047, 0.9492, 0.2554], ["O", 0.7776, 0.5366, 0.5409], ["O", 0.1188, 0.0064, 0.3728], ["O", 0.981, 0.8653, 0.2477], ["O", 0.6152, 0.1448, 0.2731], ["O", 0.3261, 0.5168, 0.7159], ["O", 0.1845, 0.1446, 0.9629], ["O", 0.0274, 0.1579, 0.2825], ["O", 0.1029, 0.0057, 0.1745], ["O", 0.97, 0.9634, 0.9352], ["O", 0.042, 0.4666, 0.5295], ["O", 0.0972, 0.3034, 0.8847], ["Sc", 0.0715, 0.8209, 0.3955], ["B", 0.924, 0.8458, 0.6134], ["O", 0.9249, 0.7658, 0.9519], ["Sc", 0.2787, 0.0603, 0.6963], ["B", 0.2215, 0.4822, 0.693], ["B", 0.373, 0.2251, 0.3295], ["O", 0.8266, 0.1038, 0.6911], ["O", 0.2621, 0.0621, 0.5027], ["O", 0.3057, 0.9251, 0.0222], ["Sc", 0.9898, 0.2698, 0.3956], ["Sc", 0.2195, 0.4946, 0.2677], ["O", 0.1727, 0.8223, 0.2256], ["O", 0.1246, 0.2134, 0.5018], ["O", 0.345, 0.4483, 0.177], ["O", 0.4788, 0.7469, 0.4161], ["O", 0.4617, 0.6494, 0.7405], ["O", 0.2213, 0.5039, 0.4385], ["O", 0.0853, 0.6714, 0.3194], ["O", 0.8576, 0.2048, 0.1005], ["O", 0.3963, 0.5951, 0.0539], ["B", 0.4581, 0.668, 0.9932], ["B", 0.8162, 0.4529, 0.4902], ["O", 0.1979, 0.373, 0.6819], ["O", 0.9512, 0.1426, 0.5383], ["Sc", 0.9903, 0.042, 0.7867], ["O", 0.6487, 0.6918, 0.7703], ["B", 0.4973, 0.764, 0.5226], ["O", 0.9955, 0.8084, 0.5277], ["B", 0.2163, 0.9832, 0.4332], ["B", 0.8302, 0.7137, 0.9147], ["B", 0.7595, 0.9099, 0.5051], ["B", 0.1871, 0.8662, 0.7705], ["O", 0.2725, 0.6593, 0.2583], ["O", 0.9485, 0.1721, 0.8898], ["O", 0.6271, 0.0683, 0.7045], ["O", 0.9492, 0.5693, 0.6717], ["O", 0.2597, 0.2229, 0.7994], ["B", 0.6517, 0.0434, 0.935], ["O", 0.9327, 0.3468, 0.9846], ["Sc", 0.0198, 0.6665, 0.8074], ["O", 0.0756, 0.5653, 0.9328], ["B", 0.0838, 0.0642, 0.2739], ["B", 0.7315, 0.0788, 0.7469], ["Sc", 0.8091, 0.664, 0.6681]]}, "structure_after_r2scan": {"lattice_angstrom": [[12.36, -0.159, 0.183], [-0.159, 12.08, 0.007], [0.183, 0.007, 11.613]], "sites_fractional": [["B", 0.8688, 0.2203, 0.1309], ["O", 0.2835, 0.2443, 0.3826], ["O", 0.6668, 0.8854, 0.424], ["O", 0.4789, 0.2519, 0.3897], ["B", 0.1113, 0.5333, 0.9993], ["O", 0.9104, 0.7986, 0.7156], ["O", 0.0848, 0.1113, 0.652], ["B", 0.9502, 0.8496, 0.9937], ["O", 0.7881, 0.0197, 0.4924], ["Sc", 0.178, 0.9891, 0.9952], ["B", 0.3617, 0.6269, 0.6912], ["O", 0.238, 0.8835, 0.4236], ["O", 0.67, 0.2569, 0.345], ["B", 0.0415, 0.551, 0.5921], ["O", 0.1314, 0.573, 0.66], ["B", 0.5128, 0.0735, 0.7393], ["O", 0.0767, 0.3944, 0.3286], ["O", 0.3886, 0.1803, 0.227], ["O", 0.0576, 0.8541, 0.0444], ["O", 0.3995, 0.87, 0.181], ["O", 0.5522, 0.4662, 0.1079], ["B", 0.8731, 0.8666, 0.1983], ["O", 0.5716, 0.721, 0.5783], ["Sc", 0.3455, 0.7897, 0.31], ["O", 0.1419, 0.7835, 0.7933], ["B", 0.579, 0.3592, 0.1227], ["O", 0.8945, 0.9897, 0.6562], ["O", 0.1436, 0.505, 0.0962], ["B", 0.1133, 0.452, 0.4242], ["O", 0.1569, 0.9811, 0.8095], ["B", 0.9775, 0.2353, 0.9516], ["B", 0.5733, 0.1996, 0.3616], ["O", 0.411, 0.0886, 0.7105], ["B", 0.478, 0.1786, 0.1535], ["B", 0.6924, 0.8929, 0.3093], ["O", 0.8523, 0.6172, 0.8155], ["B", 0.2289, 0.2012, 0.4802], ["B", 0.045, 0.1533, 0.5546], ["O", 0.7184, 0.0726, 0.8241], ["O", 0.6821, 0.3388, 0.1586], ["B", 0.577, 0.0341, 0.2377], ["B", 0.3859, 0.8648, 0.0651], ["B", 0.5572, 0.6842, 0.6882], ["O", 0.2698, 0.8976, 0.6786], ["O", 0.5339, 0.0038, 0.8303], ["B", 0.4529, 0.5117, 0.1348], ["O", 0.7957, 0.8351, 0.5653], ["B", 0.0732, 0.879, 0.1633], ["O", 0.3102, 0.7113, 0.6406], ["B", 0.6442, 0.6856, 0.8812], ["O", 0.5092, 0.2738, 0.097], ["O", 0.4345, 0.8547, 0.5809], ["O", 0.5557, 0.6484, 0.9385], ["O", 0.7344, 0.7188, 0.9375], ["Sc", 0.811, 0.0221, 0.9824], ["O", 0.2688, 0.2374, 0.595], ["B", 0.2249, 0.2916, 0.6878], ["O", 0.5378, 0.0851, 0.1424], ["B", 0.7283, 0.2903, 0.2495], ["O", 0.7932, 0.8548, 0.2789], ["O", 0.6651, 0.952, 0.9696], ["O", 0.8621, 0.8762, 0.0828], ["B", 0.1533, 0.7078, 0.2631], ["O", 0.4431, 0.7902, 0.9978], ["B", 0.1609, 0.2248, 0.8901], ["O", 0.8409, 0.2755, 0.2376], ["B", 0.3403, 0.821, 0.6313], ["B", 0.8505, 0.076, 0.5777], ["O", 0.8472, 0.3692, 0.4515], ["O", 0.6289, 0.9365, 0.2281], ["O", 0.7664, 0.5319, 0.5562], ["O", 0.1152, 0.0126, 0.3644], ["O", 0.9765, 0.8671, 0.24], ["O", 0.571, 0.0877, 0.3418], ["O", 0.3118, 0.5261, 0.7072], ["O", 0.1829, 0.1482, 0.9673], ["O", 0.0234, 0.1534, 0.2625], ["O", 0.1068, 0.001, 0.1634], ["O", 0.9411, 0.9359, 0.9103], ["O", 0.0371, 0.4708, 0.5118], ["O", 0.069, 0.2857, 0.8976], ["Sc", 0.0609, 0.8362, 0.397], ["B", 0.9044, 0.8712, 0.6193], ["O", 0.9296, 0.7389, 0.9456], ["Sc", 0.263, 0.0785, 0.6798], ["B", 0.2086, 0.4968, 0.6809], ["B", 0.3833, 0.2258, 0.3352], ["O", 0.7894, 0.1514, 0.6485], ["O", 0.2532, 0.0742, 0.4906], ["O", 0.3155, 0.9304, 0.0111], ["Sc", 0.9699, 0.2723, 0.3698], ["Sc", 0.2286, 0.4849, 0.2497], ["O", 0.1576, 0.8144, 0.2127], ["O", 0.1113, 0.2165, 0.479], ["O", 0.3751, 0.4562, 0.1959], ["O", 0.4645, 0.7505, 0.4098], ["O", 0.464, 0.6385, 0.7317], ["O", 0.2156, 0.4903, 0.4222], ["O", 0.0732, 0.6811, 0.3392], ["O", 0.8165, 0.1248, 0.1117], ["O", 0.4374, 0.6208, 0.102], ["B", 0.4803, 0.6876, 0.0165], ["B", 0.8079, 0.4502, 0.5043], ["O", 0.1766, 0.3892, 0.6833], ["O", 0.941, 0.1441, 0.5183], ["Sc", 0.9914, 0.036, 0.7828], ["O", 0.6484, 0.6884, 0.7579], ["B", 0.4929, 0.7747, 0.5157], ["O", 0.99, 0.8617, 0.5362], ["B", 0.2098, 0.9915, 0.4241], ["B", 0.8365, 0.6921, 0.9015], ["B", 0.751, 0.9134, 0.4958], ["B", 0.1859, 0.8784, 0.7637], ["O", 0.2507, 0.6562, 0.2551], ["O", 0.9292, 0.148, 0.8973], ["O", 0.5991, 0.1264, 0.6804], ["O", 0.9606, 0.617, 0.6212], ["O", 0.2293, 0.2313, 0.7892], ["B", 0.6331, 0.0049, 0.8779], ["O", 0.941, 0.2748, 0.0564], ["Sc", 0.0184, 0.6775, 0.7843], ["O", 0.0814, 0.5636, 0.9019], ["B", 0.0812, 0.064, 0.2613], ["B", 0.7035, 0.1191, 0.715], ["Sc", 0.8089, 0.6738, 0.6542]]}, "run_times": ["r²SCAN and HSE06 on the channel's crystal in our DFT code (8 atoms): 44 s on 16 vCPUs (Intel Xeon).", "melt, quench and vibrations of the glass with PET-MAD, 6 runs (125 atoms): 2,431 to 2,560 s each on 4 vCPUs (AMD EPYC).", "r²SCAN relaxation of the glass in our DFT code, 6 runs (125 atoms): 290 to 943 s each on 16 vCPUs (AMD EPYC).", "levels of the glass in our DFT code, once with HSE06 and twice with dielectric-dependent PBE0, 6 runs (125 atoms): 259 to 428 s each on 16 vCPUs (AMD EPYC, Intel Xeon).", "melt and quench of the insulator on the channel with PET-MAD, 10 runs (254 atoms): 659 to 2,481 s each on 16 vCPUs (AMD EPYC, Intel Xeon).", "r²SCAN relaxation of the stack in our DFT code, 10 runs (254 atoms): 330 to 753 s each on 16 vCPUs (AMD EPYC, Intel Xeon)."]}